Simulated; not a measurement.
{"formula": "ZrTc2", "space_group": "P6_3/mmc", "property": "orbital make-up of the electronic states", "method": {"name": "r²SCAN, with Löwdin's projections of the states", "program": "our DFT code", "known_error": "In our tests on 61 crystals, our DFT code and VASP agreed within 0.05 eV on a centre and 1 point on a share nine times in ten, but another choice of orbitals often changes a share by 10 to 60% of itself, and typically moves a centre by 0.1 eV, or by 0.3 for an early metal's d and 0.7 for a metal's p."}, "notes": ["Our DFT code projects the states on free atoms' orbitals, made orthogonal by Löwdin's method, and our own script averages over energy, so counts and shares are approximate.", "A shell's centre is the mean energy of the middle 80% of its filled states, over all its element's atoms, and its marks are the means around their 10% and 90% points. Its count includes its share of the bonds, so a formally empty shell has one too.", "Energies are from the Fermi level, and states are counted down to −12 eV, or −17 for Zr 4d. A shell may have gaps between its marks, so its centre is a mean and needn't be a level. Weight in a distant band can pull a mark far out, and the centre too.", "Densities of states are of both spins, and are converged to about 5%, except beside narrow peaks and in dips. Those at the Fermi level are averaged over about 0.1 eV, so beside a steep edge they take in its tail.", "The rest of the states lies in shells that aren't named, such as most elements' outer s, or in no orbital, as between the atoms. Most metals' empty p shells aren't projected on, so their neighbours' counts and shares take in part of that weight."], "values": {"filled_shells": {"Zr 4d": {"electrons_per_atom": 2.9, "centre_eV": -2.27, "lower_mark_eV": -4.3, "upper_mark_eV": -0.5}, "Tc 4d": {"electrons_per_atom": 6.1, "centre_eV": -2.75, "lower_mark_eV": -4.6, "upper_mark_eV": -0.7}}, "states_at_the_fermi_level_per_eV_per_atom": 0.9, "mean_states_per_eV_per_atom_in_ranges_from_the_fermi_level": {"−1.5 to 0 eV": 0.9, "−0.3 to 0 eV": 1.05, "0 to 0.3 eV": 1.01, "0 to 1.5 eV": 1.01}, "shares_at_the_fermi_level_percent": {"Tc 4d": 68, "Zr 4d": 24, "the rest": 8}, "states_at_the_fermi_level_per_eV_per_atom_of_its_element": {"Zr 4d": 0.65, "Tc 4d": 0.92}}, "structure": {"cell": {"a": 5.2, "c": 8.713}, "sites": [["Zr", "4f", "1/3", "2/3", 0.0622], ["Tc", "2a", 0, 0, 0], ["Tc", "6h", 0.8283, 0.6566, 0.25]], "relaxed_in": "r²SCAN", "starting_structure": "a calculated one from the Materials Project"}, "ground_state": {"method": "r²SCAN", "program": "our DFT code", "energy_above_hull_meV_per_atom": 0, "magnetic_order": "none"}, "notes_on_the_results": {"notes": ["Within 1.5 eV of the Fermi level the density of states, per eV and atom and averaged over about 0.1 eV, is highest (1.39) at the upper end of that range. Within 1.5 eV of the Fermi level it is lowest (0.53) at −0.50 eV."]}, "run_times": {"this_property": ["Our DFT code, r²SCAN single point with density of states (12 atoms, 256 k-points, 1,800-point k-mesh for the density of states): 19 s on 16 vCPUs (AMD EPYC)."]}}